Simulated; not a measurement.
{"formula": "ErPaV2O8", "space_group": "I-4", "property": "band gap", "method": {"name": "HSE06, without phonons or spin–orbit coupling, but for the values that name the coupling", "program": "Our DFT code (and our DFT code for the ground state's spin–orbit coupling)", "known_error": "In our tests on seven magnetic oxides of Ti or V, HSE06's gap was 0.9 to 2.2 eV wider than the measured one."}, "notes": ["The least direct gap is taken within one spin.", "HSE06's band edges were sought on its k-mesh, at points where the ground state's bands lie at or near their edges, and where its own levels pointed to a narrower gap. So a place that symmetry doesn't fix is usually taken from those bands, and is only rough.", "Real 4f levels can lie within the gap, and absorb light below it.", "HSE06 can hold up moments and open a false gap in a compound that is really a metal, as many with one d electron or a mixed valence are.", "That is with the moments along c, and is only an estimate, since a magnet's band edges may be other states in the two methods.", "Coordinates of k are in the reciprocal axes of the conventional cell.", "The remaining notes are on the crystal's structure and ground state.", "Few compounds of Pa have been made, so a missing competing phase is likelier than usual.", "Er is calculated as trivalent, with its 4f electrons held in the core, so their moment and levels are left out. Its PAW file is pslibrary's, regenerated with an added f projector that was set by agreement with VASP.", "r²SCAN can choose the wrong magnetic order, or give one to a crystal that really has none."], "structure": {"cell": {"a": 5.077, "c": 10.908}, "sites": [["Er", "2a", 0, 0, 0], ["Pa", "2c", 0, 0.5, 0.25], ["V", "2b", 0, 0, 0.5], ["V", "2d", 0, 0.5, 0.75], ["O", "8g", 0.1636, 0.2595, 0.4172], ["O", "8g", 0.1658, 0.7631, 0.8296]], "relaxed_in": "r²SCAN", "starting_structure": "a calculated one from the Alexandria database"}, "values": {"band_gap_eV": 2.22, "gap_type": "indirect", "valence_top_at": "Γ", "conduction_bottom_at": "near k = (0.25, 0.25, 1)", "least_direct_gap_eV": 2.35, "least_direct_gap_at": "Γ", "band_gap_with_spin_orbit_eV": 2.22, "sizes_of_the_largest_moments_within_atomic_spheres_μB": {"V": 0.74}}, "ground_state": {"method": "r²SCAN", "program": "Our DFT code, and our DFT code for spin–orbit coupling", "energy_above_hull_meV_per_atom": 60, "band_gap_eV": 0.29, "band_gap_with_spin_orbit_eV": 0.32, "magnetic_order_without_4f_moments": "ferromagnetic"}, "notes_on_the_results": {"notes": ["Both edges belong to the majority spin.", "Spin–orbit coupling doesn't change the gap in r²SCAN on this structure, and so is taken not to change HSE06's.", "The coupling changes the ground state's gap by at most a third, and on average narrows its direct gaps by under a third of the least one, so the bands are taken not to be inverted by it.", "The remaining notes are on the crystal's structure and ground state.", "The earlier builds can't add it with PAW files that hold 4f electrons in the core. The two runs' gaps are 0.32 eV with the coupling and 0.32 eV without it. The gap with the coupling is given as it stands, so its difference from the ground state's own gap includes the change of PAW data."]}, "run_times": {"this_property": ["Our DFT code, HSE06 single point with band energies, 2 runs (12 atoms, 4×4×4 k-mesh, bands at 3 k-points, spin-polarised): 1.9 to 3.4 min each on 16 vCPUs (Intel Xeon)."]}}